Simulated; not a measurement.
{"pair": "Sr–Re", "atomic_numbers": [38, 75], "series": ["Short-range repulsion between Sr and another atom", "Short-range repulsion between Re and another atom"], "about": "The energy of two neutral atoms as they're pushed together, over that of the separate atoms in the same method. It sets how an ion scatters and slows in plasma etching, sputtering and implantation. Each value is that of the lowest electronic state found with the nuclei at rest. A real collision can be too fast to stay in that state, and can eject electrons, and in a solid the neighbours change the last few eV.", "method": "All-electron calculations in PySCF, spin-unrestricted, with scalar relativity (spin-free X2C), Gaussian nuclei, density fitting and no spin–orbit coupling. The basis is Dyall's uncontracted all-electron triple-zeta one, to which we added even-tempered diffuse functions, and d and f functions in its gaps. It has no counterpoise correction. Of the functionals, r²SCAN is the main one, and only ωB97M-V has a term for dispersion.", "search": "At each distance r²SCAN searched the spins and the numbers of filled σ, π, δ and φ orbitals, in the like double-zeta basis, with real orbitals and the symmetry C2v. It moved one electron at a time, tried the neighbouring distances' configurations and orbitals, and tried opposite spins on the two atoms. The other methods ranked up to twelve of its configurations within 2 eV of its lowest, in that basis. Its own lowest few and each of theirs were then run in the triple-zeta basis, where each method gives its lowest. They all start from r²SCAN's orbitals, so they can miss a state that it puts higher or lacks, as where Hartree–Fock would part the two spins further, or slide into another of the same symmetry. No solution's stability was tested, so one may be a saddle point, and too high. For each free atom, up to eight within 2 eV were run in every method. A d-block atom was also run from every high-spin filling of its s and d orbitals, and of their hybrids. Under about 100 eV, Hartree–Fock then made a like search of its own for the pair, and gives the lower of its two results. MP2 and CCSD(T) weren't run on that search's states.", "correlated_methods": "CCSD(T) is unrestricted MP2 in the triple-zeta basis, plus the difference between CCSD(T) and MP2 in the double-zeta one, without its highest empty orbitals. For the pair it's the lowest over the configurations that are lowest in r²SCAN, ωB97M-V or MP2. A run with an amplitude over 0.6 has broken down, and isn't counted, for the pair or for an atom. CCSD(T) also needs the same Hartree–Fock determinant in both bases. So under 100 eV it isn't given where a jump in the difference between their MP2 correlation energies suggests otherwise, as at about 0.2% of points. MP2 and CCSD(T) correlate the outer 37 of the 113 electrons, and are given only at distances where a gap still lies between those and the rest. In MP2 tests of four heavy pairs that freeze shallow shells, that raised the repulsion by up to 4% at 20 to 110 eV, and by up to 16% at a few eV.", "formulas": "ZBL, Kr–C and Molière aren't calculations of this pair. They're the general screened Coulomb formulas that simulators of sputtering and implantation use, with the last two on Firsov's screening length, as in SDTrimSP's manual (Mutzke et al., report IPP 2019-02).", "numerical_checks": "A sample of 89 pairs was searched again, about twice as widely. Atoms with open d shells are the hardest to search, and there is one such atom in 39 of those pairs, and two in 14. Of the sample's 1845 distances, the second search was over 0.05 eV lower at 5 (at worst by 0.08 eV, for Mg–La at 2.2 Å, or 4% of its energy of 2.11 eV), and the first at 4 (at worst by 0.12 eV, for Br–Zr at 2 Å, or 7.1% of its energy of -1.67 eV). At 24 test geometries of 12 pairs, a much finer grid, exact integrals on the same density, and dropping fewer nearly dependent functions each moved r²SCAN's repulsion by at most 0.004 eV, and at most 0.7%.", "lab_check": "This sort of pair hasn't been checked against measurements, which we have only for pairs of noble gases. Pairs of noble gases missed our check against 26 curves of 14 pairs, which were fitted to the scattering of fast beams between 1954 and 1974, and mostly come from one review (Leonas, Sov. Phys. Usp. 15, 266 (1973)). At the middles of those curves, from 0.4 to 78 eV, r²SCAN's closest approach is off by a mean 5.4% (the mark was 5%, the signed mean is +3.7% and the worst 13%), CCSD(T)'s by 5.4% and the ZBL formula's by 9.7%. In its changes between pairs, of a mean 0.61 Å, r²SCAN is off by 21% (the mark was a third), with the right sign in 219 of the 222 over 0.1 Å.", "doubts": ["All the methods lack spin–orbit coupling, which is strong in Re. In rough tests of six pairs with W, Pt, Pb or Bi (smeared r²SCAN without spin, in the double-zeta basis), it raised the repulsion by 8 to 48% at 2 to 5 eV, and moved it by up to 5% near 35 eV, and by at most 0.6% over 200 eV. So the last few eV are probably too low, and the free atom's spin needn't be the real one's.", "Some of these results are doubtful; see the notes after them."], "free_atoms_in_r²SCAN": {"Sr": {"spin": 0, "highest_filled_level_eV": -3.58}, "Re": {"spin": 5, "highest_filled_level_eV": -4.91}}, "energies_eV": [{"distance_Å": 0.35, "r²SCAN": 9645.2, "LDA": 9624.4, "PBE0": 9640.0, "ωB97M-V": 9645.7, "Hartree–Fock": 9653.0, "ZBL": 10591.4, "Kr–C": 9547.7, "Molière": 10900.9}, {"distance_Å": 0.4, "r²SCAN": 6627.4, "LDA": 6609.6, "PBE0": 6623.6, "ωB97M-V": 6628.2, "Hartree–Fock": 6636.6, "ZBL": 7285.5, "Kr–C": 6506.4, "Molière": 7771.0}, {"distance_Å": 0.45, "r²SCAN": 4666.3, "LDA": 4651.4, "PBE0": 4663.6, "ωB97M-V": 4667.3, "Hartree–Fock": 4675.8, "ZBL": 5153.7, "Kr–C": 4554.4, "Molière": 5656.4}, {"distance_Å": 0.5, "r²SCAN": 3311.3, "LDA": 3299.0, "PBE0": 3309.3, "ωB97M-V": 3312.3, "Hartree–Fock": 3318.8, "ZBL": 3729.1, "Kr–C": 3259.5, "Molière": 4180.7}, {"distance_Å": 0.6, "r²SCAN": 1741.0, "LDA": 1732.7, "PBE0": 1740.2, "ωB97M-V": 1742.1, "Hartree–Fock": 1746.3, "MP2": 1741.2, "CCSD(T)": 1742.9, "ZBL": 2058.0, "Kr–C": 1759.9, "Molière": 2359.5}, {"distance_Å": 0.7, "r²SCAN": 993.3, "LDA": 986.8, "PBE0": 993.1, "ωB97M-V": 994.6, "Hartree–Fock": 999.4, "MP2": 992.9, "CCSD(T)": 994.9, "ZBL": 1197.2, "Kr–C": 1002.1, "Molière": 1372.8}, {"distance_Å": 0.8, "r²SCAN": 596.9, "LDA": 591.5, "PBE0": 597.0, "ωB97M-V": 598.5, "Hartree–Fock": 604.3, "MP2": 596.4, "CCSD(T)": 598.8, "ZBL": 724.4, "Kr–C": 592.8, "Molière": 815.9}, {"distance_Å": 0.9, "r²SCAN": 366.3, "LDA": 361.8, "PBE0": 366.6, "ωB97M-V": 368.0, "Hartree–Fock": 374.2, "MP2": 365.6, "CCSD(T)": 368.2, "ZBL": 452.3, "Kr–C": 360.4, "Molière": 492.8}, {"distance_Å": 1.0, "r²SCAN": 227.7, "LDA": 223.8, "PBE0": 228.1, "ωB97M-V": 229.5, "Hartree–Fock": 236.0, "MP2": 226.8, "CCSD(T)": 229.5, "ZBL": 289.8, "Kr–C": 223.6, "Molière": 301.3}, {"distance_Å": 1.1, "r²SCAN": 142.9, "LDA": 139.6, "PBE0": 143.4, "ωB97M-V": 144.6, "Hartree–Fock": 150.7, "MP2": 142.1, "CCSD(T)": 144.6, "ZBL": 190.1, "Kr–C": 140.9, "Molière": 186.1}, {"distance_Å": 1.2, "r²SCAN": 90.8, "LDA": 87.97, "PBE0": 91.28, "ωB97M-V": 92.44, "Hartree–Fock": 98.25, "MP2": 90.03, "CCSD(T)": 92.44, "ZBL": 127.2, "Kr–C": 89.75, "Molière": 115.9}, {"distance_Å": 1.3, "r²SCAN": 58.13, "LDA": 55.61, "PBE0": 58.59, "ωB97M-V": 59.71, "Hartree–Fock": 65.25, "MP2": 57.44, "CCSD(T)": 59.7, "ZBL": 86.77, "Kr–C": 57.71, "Molière": 72.72}, {"distance_Å": 1.4, "r²SCAN": 36.85, "LDA": 34.64, "PBE0": 37.27, "ωB97M-V": 38.29, "Hartree–Fock": 43.56, "MP2": 36.36, "CCSD(T)": 38.39, "ZBL": 60.19, "Kr–C": 37.37, "Molière": 45.88}, {"distance_Å": 1.5, "r²SCAN": 23.04, "LDA": 21.02, "PBE0": 23.47, "ωB97M-V": 24.47, "Hartree–Fock": 29.54, "MP2": 22.61, "CCSD(T)": 24.52, "ZBL": 42.4, "Kr–C": 24.35, "Molière": 29.1}, {"distance_Å": 1.6, "r²SCAN": 14.24, "LDA": 12.38, "PBE0": 14.68, "ωB97M-V": 15.63, "Hartree–Fock": 20.52, "MP2": 13.86, "CCSD(T)": 15.63, "ZBL": 30.29, "Kr–C": 15.94, "Molière": 18.53}, {"distance_Å": 1.8, "r²SCAN": 5.428, "LDA": 3.853, "PBE0": 5.785, "ωB97M-V": 6.621, "Hartree–Fock": 10.33, "MP2": 5.278, "CCSD(T)": 6.665, "ZBL": 16.02, "Kr–C": 6.917, "Molière": 7.607}, {"distance_Å": 2.0, "r²SCAN": 1.573, "LDA": 0.322, "PBE0": 2.03, "ωB97M-V": 2.854, "Hartree–Fock": 6.096, "MP2": 2.437, "CCSD(T)": 2.871, "ZBL": 8.807, "Kr–C": 3.041, "Molière": 3.161}, {"distance_Å": 2.2, "r²SCAN": 0.08, "LDA": -0.871, "PBE0": 0.626, "ωB97M-V": 1.458, "Hartree–Fock": 4.137, "MP2": 1.509, "CCSD(T)": 1.461, "ZBL": 4.987, "Kr–C": 1.351, "Molière": 1.327}, {"distance_Å": 2.4, "r²SCAN": -0.498, "LDA": -1.223, "PBE0": 0.094, "ωB97M-V": 0.97, "Hartree–Fock": 2.787, "MP2": 1.325, "CCSD(T)": 0.994, "ZBL": 2.887, "Kr–C": 0.605, "Molière": 0.561}, {"distance_Å": 2.6, "r²SCAN": -0.609, "LDA": -1.158, "PBE0": 0.006, "ωB97M-V": 0.616, "Hartree–Fock": 1.798, "MP2": 0.635, "CCSD(T)": 0.659, "ZBL": 1.699, "Kr–C": 0.273, "Molière": 0.239}], "closest_approach": {"about": "The turning point of a head-on collision with that energy in the centre-of-mass frame, by interpolating each method's energies.", "values": [{"energy_eV": 1, "distance_Å": {"r²SCAN": 2.057, "LDA": 1.941, "PBE0": 2.127, "ωB97M-V": 2.385, "MP2": 2.503, "CCSD(T)": 2.397, "ZBL": 2.805, "Kr–C": 2.275, "Molière": 2.266}, "formulas'_errors_in_%_of_r²SCAN's_distance": {"ZBL": 36.4, "Kr–C": 10.6, "Molière": 10.2}, "of_the_methods_but_Hartree–Fock": {"spread_in_%_of_r²SCAN's_distance": 27.3, "against_ZBL": "all stop the atoms closer together"}}, {"energy_eV": 3, "distance_Å": {"r²SCAN": 1.903, "LDA": 1.834, "PBE0": 1.928, "ωB97M-V": 1.987, "Hartree–Fock": 2.364, "MP2": 1.938, "CCSD(T)": 1.988, "ZBL": 2.386, "Kr–C": 2.003, "Molière": 2.012}, "formulas'_errors_in_%_of_r²SCAN's_distance": {"ZBL": 25.3, "Kr–C": 5.2, "Molière": 5.7}, "of_the_methods_but_Hartree–Fock": {"spread_in_%_of_r²SCAN's_distance": 8.1, "against_ZBL": "all stop the atoms closer together"}}, {"energy_eV": 10, "distance_Å": {"r²SCAN": 1.675, "LDA": 1.64, "PBE0": 1.683, "ωB97M-V": 1.703, "Hartree–Fock": 1.811, "MP2": 1.665, "CCSD(T)": 1.704, "ZBL": 1.957, "Kr–C": 1.711, "Molière": 1.738}, "formulas'_errors_in_%_of_r²SCAN's_distance": {"ZBL": 16.8, "Kr–C": 2.2, "Molière": 3.8}, "of_the_methods_but_Hartree–Fock": {"spread_in_%_of_r²SCAN's_distance": 3.8, "against_ZBL": "all stop the atoms closer together"}}, {"energy_eV": 30, "distance_Å": {"r²SCAN": 1.444, "LDA": 1.429, "PBE0": 1.447, "ωB97M-V": 1.455, "Hartree–Fock": 1.496, "MP2": 1.441, "CCSD(T)": 1.455, "ZBL": 1.603, "Kr–C": 1.451, "Molière": 1.493}, "formulas'_errors_in_%_of_r²SCAN's_distance": {"ZBL": 11.0, "Kr–C": 0.5, "Molière": 3.4}, "of_the_methods_but_Hartree–Fock": {"spread_in_%_of_r²SCAN's_distance": 1.8, "against_ZBL": "all stop the atoms closer together"}}, {"energy_eV": 100, "distance_Å": {"r²SCAN": 1.179, "LDA": 1.172, "PBE0": 1.18, "ωB97M-V": 1.182, "Hartree–Fock": 1.196, "MP2": 1.177, "CCSD(T)": 1.182, "ZBL": 1.262, "Kr–C": 1.176, "Molière": 1.232}, "formulas'_errors_in_%_of_r²SCAN's_distance": {"ZBL": 7.1, "Kr–C": -0.2, "Molière": 4.5}, "of_the_methods_but_Hartree–Fock": {"spread_in_%_of_r²SCAN's_distance": 0.9, "against_ZBL": "all stop the atoms closer together"}}, {"energy_eV": 300, "distance_Å": {"r²SCAN": 0.942, "LDA": 0.939, "PBE0": 0.942, "ωB97M-V": 0.943, "Hartree–Fock": 0.948, "MP2": 0.941, "CCSD(T)": 0.943, "ZBL": 0.992, "Kr–C": 0.938, "Molière": 1.001}, "formulas'_errors_in_%_of_r²SCAN's_distance": {"ZBL": 5.3, "Kr–C": -0.4, "Molière": 6.3}, "of_the_methods_but_Hartree–Fock": {"spread_in_%_of_r²SCAN's_distance": 0.5, "against_ZBL": "all stop the atoms closer together"}}, {"energy_eV": 1000, "distance_Å": {"r²SCAN": 0.699, "LDA": 0.698, "PBE0": 0.699, "ωB97M-V": 0.699, "Hartree–Fock": 0.7, "MP2": 0.699, "CCSD(T)": 0.699, "ZBL": 0.735, "Kr–C": 0.7, "Molière": 0.76}, "formulas'_errors_in_%_of_r²SCAN's_distance": {"ZBL": 5.2, "Kr–C": 0.2, "Molière": 8.8}, "of_the_methods_but_Hartree–Fock": {"spread_in_%_of_r²SCAN's_distance": 0.2, "against_ZBL": "all stop the atoms closer together"}}, {"energy_eV": 3000, "distance_Å": {"r²SCAN": 0.515, "LDA": 0.514, "PBE0": 0.515, "ωB97M-V": 0.515, "Hartree–Fock": 0.515, "ZBL": 0.535, "Kr–C": 0.513, "Molière": 0.557}, "formulas'_errors_in_%_of_r²SCAN's_distance": {"ZBL": 4.0, "Kr–C": -0.4, "Molière": 8.3}, "of_the_methods_but_Hartree–Fock": {"spread_in_%_of_r²SCAN's_distance": 0.1, "against_ZBL": "all stop the atoms closer together"}}]}, "momentum_transfer_cross_section": {"about": "The classical scattering integral of 1 − cos θ over the impact area, at that energy in the centre-of-mass frame, by our own quadrature. A calculated curve counts only where it's positive, so the pair's attraction is left out. The nuclear stopping is the energy that the moving atom loses to one at rest, integrated over the impact area, and so is that area times half its loss in a head-on collision. It's for the elements' mean masses, and leaves out electronic stopping.", "values": [{"energy_eV": 100, "area_Å²": {"r²SCAN": 4.97, "LDA": 4.91, "PBE0": 4.97, "ZBL": 5.76, "Kr–C": 4.93, "Molière": 5.34}, "formulas'_errors_in_%_of_r²SCAN's_area": {"ZBL": 16.1, "Kr–C": -0.8, "Molière": 7.5}, "nuclear_stopping": {"Sr on Re": {"energy_in_the_laboratory_eV": 147, "eV_Å²": {"r²SCAN": 318.0, "ZBL": 369.0}}, "Re on Sr": {"energy_in_the_laboratory_eV": 313, "eV_Å²": {"r²SCAN": 675.0, "ZBL": 784.0}}}}, {"energy_eV": 300, "area_Å²": {"r²SCAN": 3.25, "LDA": 3.23, "PBE0": 3.25, "ZBL": 3.63, "Kr–C": 3.22, "Molière": 3.61}, "formulas'_errors_in_%_of_r²SCAN's_area": {"ZBL": 11.5, "Kr–C": -1.0, "Molière": 11.1}, "nuclear_stopping": {"Sr on Re": {"energy_in_the_laboratory_eV": 441, "eV_Å²": {"r²SCAN": 625.0, "ZBL": 696.0}}, "Re on Sr": {"energy_in_the_laboratory_eV": 938, "eV_Å²": {"r²SCAN": 1330.0, "ZBL": 1480.0}}}}, {"energy_eV": 1000, "area_Å²": {"r²SCAN": 1.87, "LDA": 1.86, "PBE0": 1.87, "ZBL": 2.05, "Kr–C": 1.86, "Molière": 2.17}, "formulas'_errors_in_%_of_r²SCAN's_area": {"ZBL": 10.0, "Kr–C": -0.3, "Molière": 16.3}, "nuclear_stopping": {"Sr on Re": {"energy_in_the_laboratory_eV": 1471, "eV_Å²": {"r²SCAN": 1190.0, "ZBL": 1310.0}}, "Re on Sr": {"energy_in_the_laboratory_eV": 3125, "eV_Å²": {"r²SCAN": 2540.0, "ZBL": 2790.0}}}}, {"energy_eV": 3000, "area_Å²": {"r²SCAN": 1.03, "LDA": 1.03, "PBE0": 1.03, "ZBL": 1.13, "Kr–C": 1.03, "Molière": 1.23}, "formulas'_errors_in_%_of_r²SCAN's_area": {"ZBL": 9.6, "Kr–C": 0.2, "Molière": 19.0}, "nuclear_stopping": {"Sr on Re": {"energy_in_the_laboratory_eV": 4412, "eV_Å²": {"r²SCAN": 1980.0, "ZBL": 2170.0}}, "Re on Sr": {"energy_in_the_laboratory_eV": 9375, "eV_Å²": {"r²SCAN": 4210.0, "ZBL": 4610.0}}}}]}, "electronic_states": {"about": "In r²SCAN. The screening is the energy as a share of the bare nuclei's repulsion. The spin is the excess of electrons with one spin over those with the other, or 2S. Where S² is well over S(S + 1), the determinant mixes several spin states, and its spin needn't be the true ground state's. Other methods' spins are given where their lowest configuration's differs. A dipole is positive if the second atom's end is. The next configuration's energy is over the lowest's, and is given only where one that was run lies within 1 eV. It has to differ in its numbers of σ, π, δ or φ electrons, or of doubly filled orbitals.", "values": [{"distance_Å": 0.35, "screening": 0.0823, "electrons": "40 σ, 47 π, 22 δ, 4 φ", "spin": 3, "S²": 3.79, "highest_filled_level_eV": -3.54, "dipole_D": -2.09, "spin_in_other_methods": {"Hartree–Fock": 5}, "next_configuration_eV": 0.51, "starts_tried": 28}, {"distance_Å": 0.4, "screening": 0.0646, "electrons": "41 σ, 48 π, 20 δ, 4 φ", "spin": 1, "S²": 0.76, "highest_filled_level_eV": -3.75, "dipole_D": -3.21, "next_configuration_eV": 0.12, "starts_tried": 15}, {"distance_Å": 0.45, "screening": 0.0512, "electrons": "41 σ, 48 π, 20 δ, 4 φ", "spin": 1, "S²": 0.75, "highest_filled_level_eV": -4.6, "dipole_D": -1.8, "starts_tried": 8}, {"distance_Å": 0.5, "screening": 0.0403, "electrons": "41 σ, 48 π, 20 δ, 4 φ", "spin": 1, "S²": 0.76, "highest_filled_level_eV": -4.54, "dipole_D": -0.51, "starts_tried": 6}, {"distance_Å": 0.6, "screening": 0.0255, "electrons": "41 σ, 48 π, 20 δ, 4 φ", "spin": 1, "S²": 0.76, "highest_filled_level_eV": -3.89, "dipole_D": 1.39, "starts_tried": 5}, {"distance_Å": 0.7, "screening": 0.0169, "electrons": "41 σ, 48 π, 20 δ, 4 φ", "spin": 1, "S²": 0.75, "highest_filled_level_eV": -3.86, "dipole_D": 1.2, "starts_tried": 5}, {"distance_Å": 0.8, "screening": 0.0116, "electrons": "41 σ, 48 π, 20 δ, 4 φ", "spin": 1, "S²": 0.75, "highest_filled_level_eV": -4.43, "dipole_D": -0.16, "starts_tried": 6}, {"distance_Å": 0.9, "screening": 0.00803, "electrons": "41 σ, 48 π, 20 δ, 4 φ", "spin": 1, "S²": 0.75, "highest_filled_level_eV": -5.82, "dipole_D": -0.6, "starts_tried": 6}, {"distance_Å": 1.0, "screening": 0.00555, "electrons": "42 σ, 47 π, 20 δ, 4 φ", "spin": 1, "S²": 0.75, "highest_filled_level_eV": -5.05, "dipole_D": -0.39, "next_configuration_eV": 0.92, "starts_tried": 6}, {"distance_Å": 1.1, "screening": 0.00383, "electrons": "42 σ, 47 π, 20 δ, 4 φ", "spin": 1, "S²": 0.75, "highest_filled_level_eV": -4.71, "dipole_D": -0.15, "starts_tried": 11}, {"distance_Å": 1.2, "screening": 0.00265, "electrons": "42 σ, 47 π, 20 δ, 4 φ", "spin": 1, "S²": 0.75, "highest_filled_level_eV": -4.5, "dipole_D": -0.13, "starts_tried": 11}, {"distance_Å": 1.3, "screening": 0.00184, "electrons": "42 σ, 47 π, 20 δ, 4 φ", "spin": 1, "S²": 0.76, "highest_filled_level_eV": -4.37, "dipole_D": -0.34, "next_configuration_eV": 0.2, "starts_tried": 18}, {"distance_Å": 1.4, "screening": 0.00126, "electrons": "42 σ, 48 π, 19 δ, 4 φ", "spin": 1, "S²": 0.75, "highest_filled_level_eV": -4.31, "dipole_D": -0.5, "next_configuration_eV": 0.47, "starts_tried": 14}, {"distance_Å": 1.5, "screening": 0.000842, "electrons": "42 σ, 48 π, 19 δ, 4 φ", "spin": 1, "S²": 0.75, "highest_filled_level_eV": -3.73, "dipole_D": -1.06, "next_configuration_eV": 0.95, "starts_tried": 14}, {"distance_Å": 1.6, "screening": 0.000555, "electrons": "42 σ, 48 π, 19 δ, 4 φ", "spin": 1, "S²": 0.76, "highest_filled_level_eV": -3.22, "dipole_D": -1.74, "starts_tried": 15}, {"distance_Å": 1.8, "screening": 0.000238, "electrons": "42 σ, 48 π, 19 δ, 4 φ", "spin": 1, "S²": 0.76, "highest_filled_level_eV": -2.62, "dipole_D": -3.32, "spin_in_other_methods": {"PBE0": 3, "ωB97M-V": 3, "Hartree–Fock": 3}, "next_configuration_eV": 0.02, "starts_tried": 21}, {"distance_Å": 2.0, "screening": 7.66e-05, "electrons": "43 σ, 48 π, 18 δ, 4 φ", "spin": 3, "S²": 3.86, "highest_filled_level_eV": -3.71, "dipole_D": -5.8, "next_configuration_eV": 0.86, "starts_tried": 24}, {"distance_Å": 2.2, "screening": 4.31e-06, "electrons": "43 σ, 48 π, 18 δ, 4 φ", "spin": 3, "S²": 3.93, "highest_filled_level_eV": -3.5, "dipole_D": -5.98, "next_configuration_eV": 0.68, "starts_tried": 19}, {"distance_Å": 2.4, "screening": -2.91e-05, "electrons": "43 σ, 48 π, 18 δ, 4 φ", "spin": 3, "S²": 4.05, "highest_filled_level_eV": -3.01, "dipole_D": -5.99, "spin_in_other_methods": {"Hartree–Fock": 5}, "next_configuration_eV": 0.47, "starts_tried": 19}, {"distance_Å": 2.6, "screening": -3.86e-05, "electrons": "43 σ, 48 π, 18 δ, 4 φ", "spin": 3, "S²": 4.29, "highest_filled_level_eV": -2.62, "dipole_D": -6.35, "spin_in_other_methods": {"ωB97M-V": 5, "Hartree–Fock": 5, "MP2": 5, "CCSD(T)": 5}, "next_configuration_eV": 0.18, "starts_tried": 21}]}, "convergence_with_the_basis": [{"distance_Å": 0.5, "r²SCAN_eV": {"double_zeta": 3335.2, "triple_zeta": 3311.3, "quadruple_zeta": 3307.4}, "triple_over_quadruple_in_%": 0.1}, {"distance_Å": 0.9, "r²SCAN_eV": {"double_zeta": 369.9, "triple_zeta": 366.3, "quadruple_zeta": 364.0}, "triple_over_quadruple_in_%": 0.6}, {"distance_Å": 1.4, "r²SCAN_eV": {"double_zeta": 37.65, "triple_zeta": 36.85, "quadruple_zeta": 36.5}, "triple_over_quadruple_in_%": 1.0}, {"distance_Å": 2.0, "r²SCAN_eV": {"double_zeta": 1.644, "triple_zeta": 1.573, "quadruple_zeta": 1.516}, "triple_over_quadruple_in_%": 3.7}], "against_VASP": {"about": "How close VASP's PAW files can come. These are other runs than those above: r²SCAN without spin and with Fermi smearing of 0.3 eV, for the pair and its atoms, so that both codes treat spin and occupations alike. The values are free energies. VASP had its PBE-made files, a cubic box of 11 Å and the stated cutoff. Its error is against PySCF with all electrons, and includes those of its frozen cores, its overlapping spheres, its cutoff and its box, and that of PySCF's basis. The box's reached 3.5% in tests with Cs, at 3 eV. VASP's error is given as a percentage only where the all-electron repulsion is over 3 eV. A null is a run that didn't converge or finish, as VASP's may not where its spheres overlap far.", "values": [{"distance_Å": 1.1, "all_electrons_eV": 139.6, "VASP_eV": {"Sr_sv and Re at 400 eV": 91.17, "Sr_sv and Re_pv at 400 eV": 146.0, "Sr_sv_GW and Re_sv_GW at 900 eV": 146.6}, "error_in_%": {"Sr_sv and Re at 400 eV": -34.7, "Sr_sv and Re_pv at 400 eV": 4.6, "Sr_sv_GW and Re_sv_GW at 900 eV": 5.0}}, {"distance_Å": 1.2, "all_electrons_eV": 87.56, "VASP_eV": {"Sr_sv and Re at 400 eV": 62.41, "Sr_sv and Re_pv at 400 eV": 100.3, "Sr_sv_GW and Re_sv_GW at 900 eV": 95.0}, "error_in_%": {"Sr_sv and Re at 400 eV": -28.7, "Sr_sv and Re_pv at 400 eV": 14.6, "Sr_sv_GW and Re_sv_GW at 900 eV": 8.5}}, {"distance_Å": 1.3, "all_electrons_eV": 54.78, "VASP_eV": {"Sr_sv and Re at 400 eV": 43.82, "Sr_sv and Re_pv at 400 eV": 66.8, "Sr_sv_GW and Re_sv_GW at 900 eV": 59.89}, "error_in_%": {"Sr_sv and Re at 400 eV": -20.0, "Sr_sv and Re_pv at 400 eV": 21.9, "Sr_sv_GW and Re_sv_GW at 900 eV": 9.3}}, {"distance_Å": 1.4, "all_electrons_eV": 33.67, "VASP_eV": {"Sr_sv and Re at 400 eV": 30.33, "Sr_sv and Re_pv at 400 eV": 42.6, "Sr_sv_GW and Re_sv_GW at 900 eV": 36.4}, "error_in_%": {"Sr_sv and Re at 400 eV": -9.9, "Sr_sv and Re_pv at 400 eV": 26.5, "Sr_sv_GW and Re_sv_GW at 900 eV": 8.1}}, {"distance_Å": 1.5, "all_electrons_eV": 19.99, "VASP_eV": {"Sr_sv and Re at 400 eV": 19.78, "Sr_sv and Re_pv at 400 eV": 25.64, "Sr_sv_GW and Re_sv_GW at 900 eV": 21.13}, "error_in_%": {"Sr_sv and Re at 400 eV": -1.0, "Sr_sv and Re_pv at 400 eV": 28.3, "Sr_sv_GW and Re_sv_GW at 900 eV": 5.7}}, {"distance_Å": 1.6, "all_electrons_eV": 11.21, "VASP_eV": {"Sr_sv and Re at 400 eV": 11.93, "Sr_sv and Re_pv at 400 eV": 14.42, "Sr_sv_GW and Re_sv_GW at 900 eV": 11.61}, "error_in_%": {"Sr_sv and Re at 400 eV": 6.4, "Sr_sv and Re_pv at 400 eV": 28.6, "Sr_sv_GW and Re_sv_GW at 900 eV": 3.6}}, {"distance_Å": 1.8, "all_electrons_eV": 2.293, "VASP_eV": {"Sr_sv and Re at 400 eV": 2.949, "Sr_sv and Re_pv at 400 eV": 3.229, "Sr_sv_GW and Re_sv_GW at 900 eV": 2.362}}, {"distance_Å": 2.0, "all_electrons_eV": -0.948, "VASP_eV": {"Sr_sv and Re at 400 eV": -0.615, "Sr_sv and Re_pv at 400 eV": -0.61, "Sr_sv_GW and Re_sv_GW at 900 eV": -0.922}}, {"distance_Å": 2.2, "all_electrons_eV": -2.116, "VASP_eV": {"Sr_sv and Re at 400 eV": -1.999, "Sr_sv and Re_pv at 400 eV": -1.982, "Sr_sv_GW and Re_sv_GW at 900 eV": -2.113}}, {"distance_Å": 2.4, "all_electrons_eV": -2.551, "VASP_eV": {"Sr_sv and Re at 400 eV": -2.535, "Sr_sv and Re_pv at 400 eV": -2.514, "Sr_sv_GW and Re_sv_GW at 900 eV": -2.558}}]}, "notes_on_the_results": {"doubts": ["At 1.6 Å MP2 is over 1.5 eV and over 10% from CCSD(T), so its second order isn't enough there."]}, "run_times": ["a free atom's levels in PySCF, in r²SCAN and then Hartree–Fock, to choose its frozen core, 2 runs (1 atoms): 3 to 19 s each on 16 vCPUs (AMD EPYC).", "all-electron runs of a free atom in PySCF: a search of its configurations in r²SCAN, and then LDA, PBE0, ωB97M-V, Hartree–Fock, MP2 and CCSD(T), 2 runs (1 atoms): 34 to 233 s each on 16 vCPUs (AMD EPYC).", "all-electron runs of the pair at each distance in PySCF: a search of its configurations in r²SCAN, and then LDA, PBE0, ωB97M-V, Hartree–Fock, MP2 and CCSD(T) (2 atoms): 11,032 s on 32 vCPUs (Intel Xeon).", "a search of the pair's configurations, in all-electron Hartree–Fock in PySCF (2 atoms): 6,164 s on 32 vCPUs (Intel Xeon).", "all-electron runs of a free atom in PySCF, from each high-spin filling of its s and d orbitals: r²SCAN, LDA, PBE0, ωB97M-V, Hartree–Fock, MP2 and CCSD(T) (1 atoms): 267 s on 16 vCPUs (Intel Xeon).", "all-electron r²SCAN single points without spin in PySCF, of the pair and its atoms (2 atoms): 298 s on 16 vCPUs (AMD EPYC)."]}